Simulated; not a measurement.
{"formula": "K2O", "space_group": "Fm-3m", "property": "relaxed structure and ground state", "method": {"name": "SCAN", "program": "VASP 6.6.1", "in_general": "The crystal is relaxed with density functional theory in VASP, a plane-wave PAW code, using SCAN, a meta-GGA functional, with spin. DFT starts from a learned potential's guess (PET-MAD or PET-OMat) where that lies near the starting structure, and from the starting structure too where the guess goes far. A few collinear magnetic orders are tried wherever a moment survives, and the relaxation keeps the starting symmetry unless such an order lowers it. All this is at 0 K, for perfectly ordered crystals, without zero-point energy, spin–orbit coupling, a Hubbard U or long-range dispersion forces. VASP gives the energies, forces and stresses, and our own optimiser moves the atoms and the cell, with the stress corrected for the finite cutoff."}, "structure": {"cell": {"a": 6.334}, "sites": [["K", "8c", 0.25, 0.25, 0.25], ["O", "4a", 0, 0, 0]], "relaxed_in": "SCAN", "starting_structure": "a measured one from the Crystallography Open Database", "before_relaxation": {"space_group": "Fm-3m", "cell": {"a": 6.436}, "sites": [["K", "8c", 0.25, 0.25, 0.25], ["O", "4a", 0, 0, 0]]}}, "values": {"volume_Å3_per_atom": 21.17, "density_g_per_cm3": 2.46, "formation_energy_eV_per_atom": -1.203, "band_gap_eV": 2.26, "least_direct_gap_eV": 2.78, "magnetic_order": "none"}, "measured": ["Measured at an unlisted temperature: a = 6.436 Å (Zintl et al., Zeitschrift für Elektrochemie und angewandte physikalische Chemie 40, 588, 1934; COD 1010878). Cells that old were often given in kX units, and so may be 0.2% too short. The relaxed volume is 4.7% smaller."], "notes_on_the_results": {"notes": ["Relaxed K₂O: space group Fm-3m, 3 atoms in the primitive cell, 21.17 Å³ per atom, 2.46 g/cm³", "Neighbours: K has 4 O at 2.74 Å [KO₄ tetrahedron]. O has 8 K at 2.74 Å [OK₈ cube]. The shortest K–K distance is 3.17 Å.", "Formation energy: −1.203 eV per atom, from bcc K (space group Im-3m) and O₂ molecules.", "Magnetism: no moments survive from a start with parallel spins.", "Band gap (SCAN): 2.26 eV, indirect, from X to Γ. The least direct gap is 2.78 eV, at Γ."]}, "run_times": {"this_calculation": ["VASP, SCAN single point, 2 runs (3 atoms): 23 s (7×7×7 k-mesh) and 35 s (4×4×4 k-mesh, spin-polarised, light settings) on 4 vCPUs (AMD EPYC).", "The learned potential PET-OMat, finite-difference Hessian to precondition DFT's relaxation (3 atoms): 11 s on 4 vCPUs (Intel Xeon).", "VASP, SCAN relaxation (3 atoms, 4×4×4 k-mesh, 3 steps): 49 s on 4 vCPUs (AMD EPYC).", "VASP, SCAN single point with band energies (3 atoms, 5×5×5 k-mesh, bands at 75 k-points): 76 s on 4 vCPUs (AMD EPYC).", "Together these used 13 vCPU-minutes."]}}